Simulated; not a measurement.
{"formula": "Ba10MnRu4O20", "space_group": "I4/mmm", "property": "orbital make-up of the electronic states", "method": {"name": "r²SCAN+U (U = 1.7 eV on Mn), with Löwdin's projections of the states", "program": "our DFT code", "known_error": "In our tests on eleven compounds of Cr to Ni, VASP's U, which acts on other orbitals than our DFT code's, gave the d states 1 to 9 points more of the valence edge, in one made the lowest empty state another band's, and moved the d states' centre up by up to 0.4 eV and the anion's p down by up to 0.6 in the five where those were compared, while another choice of orbitals often changes a share by 10 to 60% of itself."}, "notes": ["Our DFT code projects the states on free atoms' orbitals, made orthogonal by Löwdin's method, and our own script averages over energy, so counts and shares are approximate.", "A shell's centre is the mean energy of the middle 80% of its filled states, over all its element's atoms, and its marks are the means around their 10% and 90% points. Its count includes its share of the bonds, so a formally empty shell has one too.", "What a shell has below the lowest energy that is counted, as in the 2s bands of N, O and F, is left out, so its count can be short.", "Energies are from the Fermi level, and states are counted down to −12 eV, or −17 for Ba 5p. A shell may have gaps between its marks, so its centre is a mean and needn't be a level. Weight in a distant band can pull a mark far out, and the centre too.", "The U lowers the filled states of the shell that it acts on and raises the empty ones, so these figures depend on its size.", "Densities of states are of both spins, and are converged to about 5%, except beside narrow peaks and in dips. Those at the Fermi level are averaged over about 0.1 eV, so beside a steep edge they take in its tail.", "The rest of the states lies in shells that aren't named, such as most elements' outer s, or in no orbital, as between the atoms. Most metals' empty p shells aren't projected on, so their neighbours' counts and shares take in part of that weight.", "The empty d shell of Ba is projected on for the shares, and not for the counts.", "The d shell of Ba is wide enough to take in part of the neighbours' states, so its weight at the Fermi level can be too high.", "These states are calculated without spin–orbit coupling, which would split Ba 5p.", "The remaining notes are on the crystal's structure and ground state.", "r²SCAN+U can choose the wrong magnetic order, or give one to a crystal that really has none."], "caution": "The crystal's structure or ground state is in some doubt; see the notes after the results.", "structure": {"cell": {"a": 4.009, "c": 66.518}, "sites": [["Ba", "4e", 0, 0, 0.0692], ["Ba", "4e", 0, 0, 0.1283], ["Ba", "4e", 0, 0, 0.2711], ["Ba", "4e", 0, 0, 0.3293], ["Ba", "4e", 0, 0, 0.4727], ["Mn", "2a", 0, 0, 0], ["Ru", "4e", 0, 0, 0.1998], ["Ru", "4e", 0, 0, 0.4006], ["O", "4c", 0, 0.5, 0], ["O", "4e", 0, 0, 0.0298], ["O", "4e", 0, 0, 0.169], ["O", "4e", 0, 0, 0.2305], ["O", "4e", 0, 0, 0.3701], ["O", "4e", 0, 0, 0.4304], ["O", "8g", 0, 0.5, 0.0995], ["O", "8g", 0, 0.5, 0.1998]], "relaxed_in": "r²SCAN+U (U = 1.7 eV on Mn)", "starting_structure": "a guess, made by putting other elements into another crystal's structure, and relaxing or resizing it with learned potentials"}, "values": {"filled_shells": {"Ba 5p": {"electrons_per_atom": 5.9, "centre_eV": -12.08, "lower_mark_eV": -12.6, "upper_mark_eV": -10.3}, "Mn 3d": {"electrons_per_atom": 4.9, "centre_eV": -4.17, "lower_mark_eV": -5.5, "upper_mark_eV": -1.4}, "Ru 4d": {"electrons_per_atom": 5.9, "centre_eV": -3.97, "lower_mark_eV": -6.8, "upper_mark_eV": -0.6}, "O 2p": {"electrons_per_atom": 5.1, "centre_eV": -3.39, "lower_mark_eV": -6.0, "upper_mark_eV": -1.5}}, "states_at_the_fermi_level_per_eV_per_atom": 0.32, "mean_states_per_eV_per_atom_in_ranges_from_the_fermi_level": {"−1.5 to 0 eV": 0.37, "−0.3 to 0 eV": 0.25, "0 to 0.3 eV": 0.24, "0 to 1.5 eV": 0.22}, "shares_at_the_fermi_level_percent": {"Ru 4d": 61, "O 2p": 31, "Ba 5d": 4, "Mn 3d": 1, "the rest": 3}, "states_at_the_fermi_level_per_eV_per_atom_of_its_element": {"Ba 5d": 0.047, "Mn 3d": 0.16, "Ru 4d": 1.68, "O 2p": 0.17}}, "ground_state": {"method": "r²SCAN+U", "program": "our DFT code", "energy_above_hull_meV_per_atom": 14, "magnetic_order": "ferromagnetic", "kind_of_order_is_decided_in_this_method": false}, "notes_on_the_results": {"notes": ["Within 1.5 eV of the Fermi level the density of states, per eV and atom and averaged over about 0.1 eV, is highest (0.69) at −1.30 eV. It stays above half of that from −1.68 to −0.88 eV, which reaches beyond those 1.5 eV. Within 1.5 eV of the Fermi level it is lowest (0.085) at +1.35 eV.", "The remaining notes are on the crystal's structure and ground state.", "The magnetic order is undecided, since the lowest states are too close to rank with confidence.", "The electrons with a U may settle in several states, and this is the lowest that a search found in this cell.", "The crystal comes out as a metal with its U, which suits insulators: a U favours moments, and an order of charges or orbitals that would open a gap can be missed.", "The ground state leaves out spin–orbit coupling, which is strong on Ru, and can change or remove the moments, and with them the order and any gap."]}, "run_times": {"this_property": ["Our DFT code, r²SCAN+U single point with density of states, 2 runs (35 atoms, 9×9×9 k-mesh, 16×16×16 k-mesh for the density of states, spin-polarised): 20 min each on 16 vCPUs (AMD EPYC).", "Of these, the runs added for the analysis of the shells (methods run: r²SCAN+U) used 5.2 vCPU-hours.", "Of these, the runs added for the analysis of the Fermi level (methods run: r²SCAN+U) used 5.3 vCPU-hours.", "A calculation may also rest on runs that weren't added for it."]}}